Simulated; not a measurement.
{"formula": "PdPt2Zn8", "space_group": "Immm", "property": "plasma frequency and Fermi velocity", "method": {"name": "r²SCAN", "program": "The DFT code and BoltzTraP2 26.3.1", "known_error": "In our tests on 28 metals, its plasma frequencies missed the measured ones by 13% in the median and were mostly too high, most of all in the magnets Fe and FeSn, at 1.7 and 2.6 times the measured."}, "notes": ["BoltzTraP2 interpolated the bands from 1513 irreducible k-points. The sums over the Fermi surface are at 300 K, without spin–orbit coupling. The plasma frequency is Drude's, unscreened. All electrons are taken to have one mean free path λ, which isn't calculated. Correlations that make electrons heavier are left out."], "values": {"plasma_frequency_eV": 6.08, "rms_fermi_velocity_1e5_m_per_s": 8.77, "resistivity_times_mean_free_path_1e-16_ohm_m2": 12.4, "lowest_plasma_frequency_eV": 4.92, "highest_plasma_frequency_eV": 6.95, "resistivity_times_mean_free_path_along_best_axis_1e-16_ohm_m2": 10.1, "resistivity_times_mean_free_path_along_worst_axis_1e-16_ohm_m2": 17.2}, "structure": {"cell": {"a": 4.11, "b": 6.862, "c": 11.356}, "sites": [["Pd", "2a", 0, 0, 0], ["Pt", "4i", 0, 0, 0.2966], ["Zn", "4h", 0, 0.1936, 0.5], ["Zn", "4j", 0.5, 0, 0.1475], ["Zn", "8l", 0, 0.2901, 0.1472]], "relaxed_in": "r²SCAN", "starting_structure": "a calculated one from the Alexandria database"}, "ground_state": {"method": "r²SCAN", "program": "dft", "energy_above_hull_meV_per_atom": 27, "magnetic_order": "none"}, "notes_on_the_results": {"notes": ["The plasma frequency is 6.95 eV along a, 6.21 along b and 4.92 along c, with a root mean square of 6.08. On their own k-mesh, these sums have 0.27 states per eV and atom at the Fermi level.", "The resistivity times λ is 10.1 × 10⁻¹⁶ Ω m² along a, 11.7 along b and 17.2 along c, with a harmonic mean of 12.4."]}, "run_times": {"this_property": ["r²SCAN single point with band energies, 7 runs (11 atoms, 300 k-points): from 10 s (bands at 93 k-points) to 36 s (bands at 1,513 k-points) on 16 vCPUs, summing to 2.5 min.", "BoltzTraP2, band interpolation and Boltzmann transport, 4 runs (11 atoms, 6 bands): from 13 s (221 irreducible k-points) to 20 s (1,513 irreducible k-points) on 4 vCPUs (Intel Xeon), summing to 64 s.", "Together these used 43 vCPU-minutes."]}}